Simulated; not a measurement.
{"subject": "Diffusion of one Ir adatom on Si(111), with one CH₃ on each top Si atom", "series": ["Adatoms on Si(111), with one CH₃ on each top Si atom, in which the adatom changes"], "substrate": "The cell has C₉H₃₆Si₅₄ and one adatom, in 11.53 × 11.53 Å at 120°, and is 26.4 Å high. The slab was cut from the bulk crystal, with 3 bilayers and an H-capped back. The lowest bilayer and its H are held. Its lattice constants are r²SCAN+rVV10's. The clean slab was relaxed in each semilocal method, also from one random shake, which found nothing lower by over 0.02 eV.", "method": {"r²SCAN+rVV10": "Plane-wave PAW in the DFT code, with a cutoff of 570 eV (the middle of a smooth one), 2 × 2 k-points centred on Γ, Gaussian smearing of 0.01 eV extrapolated to zero, and a dipole correction. Spin is collinear, with a free moment. Each site and saddle is converged to 0.03 eV/Å on DFT's own forces, and each saddle's DFT curvature along its path is negative or nearly zero, unless a doubt says otherwise. Forces had an SCF tolerance of 1e-6 eV an atom, which is looser than the default. Each energy had the default, and the program's search for lower electronic states.", "rev-vdW-DF2": "Converged in the same way in the same cell, with a cutoff of 510 eV. Its points began at r²SCAN+rVV10's, and it had no search of its own for other sites or paths.", "PBEsol": "Converged in the same way in the same cell, with a cutoff of 510 eV. Its points began at r²SCAN+rVV10's, and it had no search of its own for other sites or paths.", "HSE06+D3(BJ)": "Single points on r²SCAN+rVV10's structures, at 510 eV, with the search for lower electronic states. D3 has its published weights, under which its coefficients can jump along a path, so the barriers are HSE06's without it. Only each route's highest saddle was repeated.", "search": "The learned potential PET-MAD-S v1.6.0, corrected to this case's 233 r²SCAN+rVV10 points, proposed the structures. From 8 unlike places it found 31 sites and traced 12 paths between sites. Exchange with the surface's atoms isn't covered. Those counts may include copies that differ only by a turn of a methyl group. Every energy here is DFT's, but which sites a saddle joins, and the stability of each point in other directions, rest on that corrected potential. Two uncorrected potentials also relaxed starts on and between the surface's caps, and gave no new low site. Routes that stop at a minimum beneath the surface weren't sought.", "left_out": "The energies have no zero-point or thermal part, and no spin–orbit coupling. The cell is neutral, and the surface has no defects but those named."}, "known_errors": ["Against 87 measured barriers on flat faces, mostly of metals, r²SCAN+rVV10's median error is 26% (0.08 eV), more often too high than too low, which misses our mark of 20%. Between cases that share an adatom or a substrate and differ by over 0.1 eV, it has the right order in 169 of 186 pairs, with a mean error of 47% of the mean difference. The measurements have errors too, and those of different laboratories sometimes differ severalfold. Only 9 of them aren't on metals (Ge(001), Si(001), TiO2(110), graphene), and there the median error is 31% (0.09 eV), or 26% in PBEsol.", "Against 26 measured adsorption energies of metal atoms, nearly all on metals, r²SCAN+rVV10's median error is 26% (0.53 eV; always guessing the measured median gives 15%), and it binds too strongly in 21. That misses our mark of 10%.", "A harder search from other starts, begun on another potential, was made for 19 random cases of this sort (4 slower ones, on the less symmetric faces above all, had not ended, and may do worse). It changed 1 of 18 barriers by over 0.03 eV (+0.12 eV), and 3 more had a value in only one of the searches. Rearranged structures are only met by chance, and it met one over 0.1 eV below the usual search's lowest in 4 of those cases. In one its lowest site was 0.1 eV (3%) lower.", "Thicker or wider slabs of this sort weren't tried with an adatom."], "meanings": "An adsorption energy is from the clean slab and the free atom, and is negative where the atom binds. A barrier for hopping is the highest saddle on the lowest route that was found from the adatom's lowest site to a copy of it, less that site's energy. A structure counts as rearranged, and not as a site, if an atom of the slab has left its place, or if the adatom lies over 2 Å below where it would touch the slab from above (by covalent radii). The capping C isn't counted in that height, so a site may lie between the caps or under them. At a site no such C has come off the slab. Hydrogen isn't counted in that height, and at a site the hydrogens may have turned, and one may have left its atom, by up to 4.2 Å.", "doubts": ["Some of these results are doubtful; see the notes after them."], "energies_eV": {"adsorption energy": {"r²SCAN+rVV10": -5.685, "rev-vdW-DF2": -5.736, "PBEsol": -6.803, "HSE06+D3(BJ)": -5.404}, "adsorption energy in a structure with a surface bond to H opened": {"r²SCAN+rVV10": -3.604, "rev-vdW-DF2": -3.851, "PBEsol": -4.833}}, "not_found": ["r²SCAN+rVV10 has no barrier for hopping in the easiest direction, as its search ended with no route whose site and highest saddle it had both matched to converged ones."], "agreement_between_methods": ["The adsorption energy spans 1.399 eV among these 4 methods, or 24% of their mean size.", "The adsorption energy in a structure with a surface bond to H opened spans 1.229 eV among these 3 methods, or 30% of their mean size.", "They agree on the sign of each energy that more than one of them gives."], "sites_and_saddles_in_r²SCAN+rVV10": {"lowest site": {"nearest_neighbours_A": "1 Si at 2.34, 1 Si at 2.35, 2 Si at 2.37, 1 Si at 2.39, 1 Si at 2.43", "height_over_the_clean_slab's_outermost_atom_A": -2.81, "most_displaced_atom_of_the_slab_but_any_H_that_keeps_its_bond": "C, by 0.25 Å", "adatom's_Hirshfeld_moment_muB": 0.12, "cell's_moment_muB": 0.5, "atoms_around_the_adatom_A": "Ir 0.00 0.00 0.00; Si 1.96 -1.25 -0.30; Si -1.97 -1.25 -0.29; Si 1.92 1.22 0.66; Si -1.94 1.19 0.66; Si -0.01 2.37 -0.28; Si 0.00 -2.35 0.64; Si -0.01 -0.03 -3.38; H 0.58 -1.59 2.93; H -1.64 0.30 2.96; H 1.05 1.29 2.99; Si -0.01 2.22 -2.63; Si 1.93 -1.16 -2.64; Si -1.94 -1.16 -2.64; C 2.05 1.22 2.56; C -2.06 1.22 2.56; C -0.01 -2.42 2.54; H 2.49 0.28 2.89; H -1.03 -2.29 2.91; H -1.47 2.05 2.96"}, "structure with a surface bond to H opened": {"found": "Apart from the search, by a relaxation that began with the atom inside such a bond. Here one C–H bond has gone from 1.09 to 2.24 Å, with that H 1.61 Å from the adatom. Any other method relaxed this structure.", "nearest_neighbours_A": "1 H at 1.61, 1 H at 1.98, 1 C at 2.09, 1 C at 2.36, 1 Si at 2.43, 1 Si at 2.45, 1 Si at 2.49", "height_over_the_clean_slab's_outermost_atom_A": -0.77, "most_displaced_atom_of_the_slab_but_any_H_that_keeps_its_bond": "H, by 1.11 Å, with its neighbours 1 Ir at 1.61 Å", "adatom's_Hirshfeld_moment_muB": 0.0, "atoms_around_the_adatom_A": "Ir 0.00 0.00 0.00; H 0.19 -0.08 1.60; H -1.56 0.12 1.21; C 2.05 -0.24 0.34; C -2.33 -0.08 0.41; Si -1.91 -0.25 -1.48; Si 0.04 1.09 -2.19; Si 1.98 -0.26 -1.49; H 0.16 -2.55 0.77; H 2.26 -1.17 0.87; H 2.50 0.61 0.84; H 0.73 2.68 0.81; H -2.79 -1.01 0.72; H -3.02 0.74 0.51; H -0.97 3.11 0.80; C 0.01 3.39 0.40; C -0.09 -3.55 0.39; Si 0.01 3.29 -1.49; Si 0.00 -3.52 -1.51; Si -1.91 -2.43 -2.32; Si 1.91 -2.42 -2.34; H -1.11 -3.78 0.70; H -3.04 2.67 0.82; H 2.85 2.93 0.76"}}, "clean_surface": {"band_edges_on_a_Γ_centred_3x3_mesh_from_the_vacuum_eV": {"r²SCAN+rVV10": [-3.96, -2.72], "HSE06+D3(BJ)": [-4.23, -2.56]}, "the_same_at_the_k_points_of_the_adatom's_runs,_which_can_miss_the_edges": {"r²SCAN+rVV10": [-3.96, -2.73], "HSE06+D3(BJ)": [-4.23, -2.56]}}, "free_atom": {"moment_muB": {"r²SCAN+rVV10": 3.0, "rev-vdW-DF2": 3.0, "PBEsol": 3.0, "HSE06+D3(BJ)": 3.0}}, "notes_on_the_results": {"doubts": ["The search's lowest site opens no bond of the surface's caps. A separate start, with the atom inside one of the surface's bonds to H, ended with one C–H bond open, 2.08 eV higher in r²SCAN+rVV10. That is only a local minimum, and other such structures, which can be far lower, weren't sought.", "The search in r²SCAN+rVV10 stopped at its limit of paths or time, with rival routes untraced, so a barrier may be too high.", "At the lowest site the atom lies within the top layers, with six or more of their atoms around it, so it is no ordinary adatom.", "In r²SCAN+rVV10 the lowest site has partly filled or nearly touching levels, so the energy and moment there may depend on the cell and the k-mesh, and no polaron was sought.", "In HSE06+D3(BJ) the lowest site has partly filled or nearly touching levels, so the energy and moment there may depend on the cell and the k-mesh, and no polaron was sought."]}, "run_times": ["r²SCAN+rVV10 relaxation of a clean slab (99 atoms): 86 s on 16 vCPUs (AMD EPYC).", "search for sites and paths on the learned potential PET-MAD-S v1.6.0 (100 atoms): 2,100 s on 8 vCPUs (AMD EPYC).", "r²SCAN+rVV10 single points that steer the search in the DFT code, 55 runs (100 atoms): 107 to 384 s each on 16 vCPUs (AMD EPYC, AMD EPYC 9755, Intel Xeon, Intel Xeon 6975P-C, Intel Xeon Platinum 8259CL, Intel Xeon Platinum 8375C).", "search for sites and paths on the learned potential PET-MAD-S v1.6.0, corrected to the DFT points so far (100 atoms): 12,747 s on 8 vCPUs (AMD EPYC).", "search for sites and paths on the learned potential PET-MAD-S v1.6.0, corrected to the DFT points so far, 4 runs (100 atoms): 11,497 to 31,918 s each on 16 vCPUs (AMD EPYC, Intel Xeon).", "r²SCAN+rVV10 points that settle a minimum, and its search for lower states, in the DFT code, 7 runs (100 atoms): 260 to 1,228 s each on 16 vCPUs (AMD EPYC, Intel Xeon, Intel Xeon 6975P-C, Intel Xeon Platinum 8488C).", "r²SCAN+rVV10 points that settle a saddle, and its search for lower states, in the DFT code, 7 runs (100 atoms): 225 to 1,413 s each on 16 vCPUs (AMD EPYC, AMD EPYC 9755, Intel Xeon, Intel Xeon Platinum 8259CL, Intel Xeon Platinum 8488C).", "search for sites between the caps, on the learned potential PET-MAD-S v1.6.0 (100 atoms): 86 s on 16 vCPUs (Intel Xeon).", "search for sites between the caps, on the learned potential PET-OMat-S v1.0.0 (100 atoms): 91 s on 16 vCPUs (Intel Xeon).", "r²SCAN+rVV10 single points that steer the search in the DFT code, 11 runs (100 atoms): 13 to 22 s each on one H100.", "r²SCAN+rVV10 points that settle a minimum, and its search for lower states, in the DFT code, 3 runs (100 atoms): 48 to 176 s each on one H100.", "r²SCAN+rVV10 points that settle a saddle, and its search for lower states, in the DFT code, 2 runs (100 atoms): 46 to 59 s each on one H100.", "search for sites and paths on a learned potential, with no result as it passed its time limit: 18,004 s on 8 vCPUs (AMD EPYC).", "search for sites and paths on a learned potential, with no result as it passed its time limit: 36,004 s on 16 vCPUs (Intel Xeon).", "r²SCAN+rVV10 single point of a clean slab, with the search for lower states, in the DFT code (99 atoms): 121 s on 16 vCPUs (Intel Xeon).", "r²SCAN+rVV10 states of a free atom in the DFT code (1 atoms): 242 s on 8 vCPUs (AMD EPYC).", "r²SCAN+rVV10 single point of a clean slab, for its band edges, in the DFT code (99 atoms): 8 s on one H200.", "rev-vdW-DF2 relaxation of a clean slab, 2 runs (99 atoms): 27 to 141 s each on 16 vCPUs (AMD EPYC).", "rev-vdW-DF2 points that settle a minimum, and its search for lower states, in the DFT code, 2 runs (100 atoms): 41 to 56 s each on one H100.", "PBEsol relaxation of a clean slab, 2 runs (99 atoms): 20 to 105 s each on 16 vCPUs (AMD EPYC, Intel Xeon).", "PBEsol points that settle a minimum, and its search for lower states, in the DFT code, 2 runs (100 atoms): 38 to 42 s each on one H100.", "rev-vdW-DF2 single point of a clean slab, with the search for lower states, in the DFT code (99 atoms): 82 s on 16 vCPUs (AMD EPYC).", "rev-vdW-DF2 states of a free atom in the DFT code (1 atoms): 81 s on 8 vCPUs (AMD EPYC).", "PBEsol single point of a clean slab, with the search for lower states, in the DFT code (99 atoms): 137 s on 16 vCPUs (Intel Xeon).", "PBEsol states of a free atom in the DFT code (1 atoms): 33 s on 8 vCPUs (AMD EPYC).", "HSE06+D3(BJ) single point of a clean slab, with the search for lower states, in the DFT code (99 atoms): 576 s on 32 vCPUs (AMD EPYC 9755).", "HSE06+D3(BJ) states of a free atom in the DFT code (1 atoms): 86 s on 8 vCPUs (AMD EPYC).", "HSE06+D3(BJ) single point of a clean slab, for its band edges, in the DFT code (99 atoms): 78 s on 32 vCPUs (AMD EPYC 9755).", "HSE06+D3(BJ) single points, with the search for lower states, in the DFT code (100 atoms): 36 s on one H100."]}